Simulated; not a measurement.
{"formula": "BaSr7CoFe7O24", "space_group": "R3m", "property": "Bader charges", "method": {"name": "r²SCAN+U (U = 2.3 eV on Co and 2.5 eV on Fe), with Bader's analysis of the density", "program": "our DFT code", "known_error": "In our tests on over 100 crystals, our DFT code's and VASP's mean charges of an element differed by 0.01 e in the median, and by about 0.3 e at most, in perchlorates, where our DFT code's match a calculation with all the electrons."}, "notes": ["A Bader charge is not an oxidation state: in a salt it's usually smaller, and in an alloy it also counts how the atoms share the space.", "Our own script averages the atoms' charges, and gives any maximum of the density on a bond between two like atoms of a non-metal or metalloid to those atoms.", "Electrons between the atoms, as in an electride, count as an atom's unless the density has a maximum there.", "The remaining notes are on the crystal's structure and ground state.", "r²SCAN+U can choose the wrong magnetic order, or give one to a crystal that really has none."], "caution": "The crystal's structure or ground state is in some doubt; see the notes after the results.", "structure": {"cell": {"a": 10.928, "c": 13.354}, "sites": [["Ba", "3a", 0, 0, -0.0012], ["Sr", "3a", 0, 0, 0.5008], ["Sr", "9b", 0.1669, 0.8331, 0.3334], ["Sr", "9b", 0.1665, 0.8335, 0.8329], ["Co", "3a", 0, 0, 0.7489], ["Fe", "3a", 0, 0, 0.251], ["Fe", "9b", 0.1658, 0.8342, 0.5828], ["Fe", "9b", 0.1675, 0.8325, 0.0836], ["O", "9b", 0.0838, 0.9162, 0.6659], ["O", "9b", 0.0846, 0.9154, 0.169], ["O", "9b", 0.2504, 0.7496, 1.0006], ["O", "9b", 0.2475, 0.7525, 0.4973], ["O", "18c", -0.0004, 0.2485, 0.5], ["O", "18c", 0.0793, 0.413, 0.6665]], "relaxed_in": "r²SCAN+U (U = 2.3 eV on Co and 2.5 eV on Fe)", "starting_structure": "a calculated one from the Materials Project"}, "values": {"mean_charges_e": {"Ba": 1.57, "Sr": 1.64, "Co": 1.76, "Fe": 1.96, "O": -1.19}, "mean_basin_volumes_Å3": {"Ba": 19.4, "Sr": 15.1, "Co": 7.0, "Fe": 6.7, "O": 11.7}}, "ground_state": {"method": "r²SCAN+U", "program": "our DFT code", "energy_above_hull_meV_per_atom": 23, "magnetic_order": "ferromagnetic"}, "notes_on_the_results": {"notes": ["The remaining notes are on the crystal's structure and ground state.", "The search of magnetic orders also led to another form, with space group Cm and 11.54 Å³ per atom, which is 3 meV per atom lower.", "The Co and Fe ions lie on a symmetry axis and, by a rough count from the net moment, may have their d level partly filled, and no run started from a Jahn–Teller distortion that alternates from ion to ion. So r²SCAN+U could have missed a gap that needs such a distortion, or an order of the orbitals or charges.", "The crystal comes out as a metal with its U, which suits insulators: a U favours moments, and an order of charges or orbitals that would open a gap can be missed."]}, "run_times": {"this_property": ["Our DFT code, r²SCAN+U single point with Bader charges (40 atoms, 256 k-points, spin-polarised): 4.6 min on 16 vCPUs (Intel Xeon)."]}}